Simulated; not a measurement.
{"formula": "CaMg3Au4", "space_group": "P4/mmm", "property": "electric field gradients and quadrupole couplings", "method": {"name": "r²SCAN", "program": "dft", "known_error": "These runs use's own PAW data, which differ from the ground state's."}, "notes": ["The gradients are for atoms at rest. Vzz is the tensor's principal value of largest size. A coupling is the size of eQVzz/h, for the isotope's tabulated quadrupole moment Q (Stone, IAEA, INDC(NDS)-0833, 2021). A site's number counts its element's sites in the structure's order.", "Spin–orbit coupling is left out, which can move the gradients at and beside Au. In our tests it moved some heavy elements' by next to nothing, and Bi's in Bi₂Se₃ by over half."], "caution": "Some of these results are doubtful; see the notes after them.", "structure": {"cell": {"a": 4.753, "c": 6.765}, "sites": [["Ca", "1a", 0, 0, 0], ["Mg", "1b", 0, 0, 0.5], ["Mg", "1c", 0.5, 0.5, 0], ["Mg", "1d", 0.5, 0.5, 0.5], ["Au", "4i", 0, 0.5, 0.2721]], "relaxed_in": "r²SCAN", "starting_structure": "a calculated one from the Alexandria database"}, "values": {"sites": {"Ca": {"Vzz_1e21_V_per_m2": -0.33, "asymmetry": 0.0, "isotope": "43Ca", "quadrupole_coupling_size_MHz": 0.325, "highest_NQR_line_MHz": 0.07}, "Mg1": {"Vzz_1e21_V_per_m2": 0.21, "asymmetry": 0.0, "isotope": "25Mg", "quadrupole_coupling_size_MHz": 0.988, "highest_NQR_line_MHz": 0.296}, "Mg2": {"Vzz_1e21_V_per_m2": -0.03}, "Mg3": {"Vzz_1e21_V_per_m2": 0.38, "asymmetry": 0.0, "isotope": "25Mg", "quadrupole_coupling_size_MHz": 1.84, "highest_NQR_line_MHz": 0.551}, "Au": {"Vzz_1e21_V_per_m2": 4.87, "asymmetry": 0.21, "Vzz_axis": "at right angles to c", "isotope": "197Au", "quadrupole_coupling_size_MHz": 64.4, "highest_NQR_line_MHz": 32.5}}}, "ground_state": {"method": "r²SCAN", "program": "dft", "energy_above_hull_meV_per_atom": 38, "magnetic_order": "none"}, "notes_on_the_results": {"notes": ["By Löwdin's projections in the DFT code, Au's d orbitals hold 9.79 electrons, and dxy + dx²−y² − (dxz + dyz)/2 − dz² is +0.01, with z along the axis of Vzz. These counts move charge from anions to cations, so they compare only between sites with like neighbours, and to about 0.03 electron. A positive imbalance makes Vzz more positive, but uneven p orbitals, which aren't counted, often outweigh it.", "The gradient at Au is less sure than the known error says. Those of linear gold(I) were 11 to 38% too small, and those of square-planar gold(III) up to 1.9 mm/s off, most of all where the measured one is near zero.", "At Ca, Mg1, Mg2 and Mg3, a coarser mesh of k-points may change the gradient by up to a quarter, or by 0.04 × 10²¹ V/m² where it is small.", "At Mg2 the asymmetry comes out as 0.00, and 25Mg's coupling and highest NQR line as 0.126 and 0.038 MHz. Only Vzz is given as a value, and it shows only that the gradient is near zero, since in a metal so small a one may be mostly the k-mesh's noise."]}, "run_times": {"this_property": ["r²SCAN single point with electric field gradients (8 atoms, 2,592 k-points): 84 s on 4 vCPUs (Intel Xeon).", "r²SCAN single point with electric field gradients on a coarser k-mesh as a check (8 atoms, 1,210 k-points): 55 s on 4 vCPUs (Intel Xeon).", "r²SCAN single point (8 atoms, 576 k-points): 24 s on 4 vCPUs (AMD EPYC).", "Together these used 11 vCPU-minutes."]}}